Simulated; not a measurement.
{"formula": "Y2Ag2In", "space_group": "P4/mbm", "property": "Bader charges", "method": {"name": "r²SCAN, with Bader's analysis of the density", "program": "our DFT code", "known_error": "In our tests on over 100 crystals, our DFT code's and VASP's mean charges of an element differed by 0.01 e in the median, and by about 0.3 e at most, in perchlorates, where our DFT code's match a calculation with all the electrons."}, "notes": ["A Bader charge is not an oxidation state: in a salt it's usually smaller, and in an alloy it also counts how the atoms share the space.", "Our own script averages the atoms' charges, and gives any maximum of the density on a bond between two like atoms of a non-metal or metalloid to those atoms.", "Electrons between the atoms, as in an electride, count as an atom's unless the density has a maximum there."], "values": {"mean_charges_e": {"Y": 1.66, "Ag": -1.32, "In": -0.68}, "mean_basin_volumes_Å3": {"Y": 16.9, "Ag": 27.1, "In": 31.1}}, "structure": {"cell": {"a": 7.813, "c": 3.904}, "sites": [["Y", "4g", 0.1722, 0.6722, 0], ["Ag", "4h", 0.3734, 0.8734, 0.5], ["In", "2b", 0, 0, 0.5]], "relaxed_in": "r²SCAN", "starting_structure": "a calculated one from the Alexandria database"}, "ground_state": {"method": "r²SCAN", "program": "our DFT code", "energy_above_hull_meV_per_atom": 8, "magnetic_order": "none"}, "run_times": {"this_property": ["Our DFT code, r²SCAN single point with Bader charges (10 atoms, 400 k-points): 18 s on 4 vCPUs (AMD EPYC)."]}}